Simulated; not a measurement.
{"formula": "BaSr2(AsO4)2", "space_group": "R-3m", "property": "relaxed structure and formation energy", "method": {"name": "r²SCAN", "program": "dft", "known_error": "On oxides and halides in our tests, it missed measured formation enthalpies by 0.07 eV per atom and volumes by 1% on average. Its competing phases and elements may have used any of our builds. Put on one zero, their energies agreed within 0.13 meV per atom in nine of ten, but about one magnetic run in fifty ended in another state."}, "notes": ["The hull is built from a list of measured and predicted phases of these elements, in the same method. Most of those were relaxed by a learned potential and then loosely by DFT, which in a few left the potential's cell as it was.", "A label such as O1 counts that element's sites, in the structure's order.", "Our list of phases has no other structure of this formula, so none was compared.", "The gap in r²SCAN is typically 20 to 30% too narrow, by our tests."], "caution": "Some of these results are doubtful; see the notes after them.", "values": {"formation_energy_eV_per_atom": -2.511, "energy_above_hull_meV_per_atom": 10, "cohesive_energy_eV_per_atom": 5.13, "band_gap_eV": 4.98, "gap_is_direct": false, "least_direct_gap_eV": 5.05, "density_g_per_cm3": 5.23, "volume_Å3_per_atom": 14.43, "magnetic_order": "none", "dimensions_of_bonding": 3, "is_polar": false, "nearest_neighbours_Å": {"As–O": 1.69, "Sr–O": 2.49, "Ba–O": 2.7}, "neighbours": {"Ba": "12 O (6 at 2.70 and 6 at 3.26 Å)", "Sr": "10 O (1 at 2.49, 3 at 2.65 and 6 at 2.86 Å)", "As": "4 O at 1.69 Å [AsO₄ tetrahedron]", "O1": "1 As at 1.69 Å, 1 Sr at 2.49 Å and 3 Ba at 3.26 Å", "O2": "1 As at 1.69 Å, 3 Sr (1 at 2.65 and 2 at 2.86 Å) and 1 Ba at 2.70 Å"}, "shortest_distances_of_other_pairs_Å": {"Ba–As": 3.61, "Sr–Sr": 3.61}, "lowest_mixture_of_other_formulas": [{"formula": "Sr3(AsO4)2", "space_group": "R-3m", "share_of_atoms": 0.667, "formation_energy_eV_per_atom": -2.519, "structure_is_from": "the Materials Project"}, {"formula": "Ba3(AsO4)2", "space_group": "R-3m", "share_of_atoms": 0.333, "formation_energy_eV_per_atom": -2.524, "structure_is_from": "the Materials Project"}], "energy_above_that_mixture_meV_per_atom": 10}, "structure": {"cell": {"a": 5.638, "c": 20.449}, "sites": [["Ba", "3a", 0, 0, 0], ["Sr", "6c", 0, 0, 0.2048], ["As", "6c", 0, 0, 0.4092], ["O", "6c", 0, 0, 0.3265], ["O", "18h", 0.1629, 0.8371, 0.5625]], "relaxed_in": "r²SCAN", "before_relaxation": {"source": "a calculated one, made by putting other elements into a structure from the Materials Project or the Crystallography Open Database and relaxing it with the learned potential PET-OMat", "space_group": "R-3m", "cell": {"a": 5.734, "c": 20.684}, "sites": [["Ba", "3a", 0, 0, 0], ["Sr", "6c", 0, 0, 0.2051], ["As", "6c", 0, 0, 0.409], ["O", "6c", 0, 0, 0.3258], ["O", "18h", 0.1635, 0.8365, 0.5627]]}}, "notes_on_the_results": {"notes": ["A learned potential took the relaxation's first steps, and DFT finished it. Its relaxation looked for no distortion of lower symmetry, except any that an order of spins or orbitals brings. A separate calculation of its harmonic phonons, in the same method, gave an imaginary mode. That may mean that the crystal would distort at 0 K. These values are for the structure as given.", "Through its 12 O, Ba shares faces with 8 Sr, and edges with 6 Ba and 6 As. Through its 10 O, Sr shares faces with 4 Ba and 3 Sr, edges with 3 As, and corners with 6 Sr and 4 As. Through its 4 O, As shares edges with 3 Ba and 3 Sr, and corners with 4 Sr.", "The formation energy is relative to bcc Ba, fcc Sr (ferromagnetic in r²SCAN, unlike the real metal; the moments lower that metal by about 8 meV per Sr atom), black As (not its usual form) and O₂ molecules.", "No moments survive from a start with parallel spins.", "The band gap is indirect, from the zone-boundary point k = (0, 0, 1.5) to Γ. The least direct gap lies at Γ. Here k is in the reciprocal axes of the conventional cell."]}, "run_times": {"relaxation_and_ground_state": ["The learned potential PET-MAD, first guess at the structure, which DFT may not use (13 atoms): 16 s on 4 vCPUs (AMD EPYC).", "r²SCAN single point, 2 runs (13 atoms): 9 s (245 k-points) and 18 s (4×4×4 k-mesh, spin-polarised) on 4 vCPUs.", "r²SCAN relaxation (13 atoms, 4×4×4 k-mesh, 5 steps): 9 s on 4 vCPUs (Intel Xeon 6975P-C).", "r²SCAN single point with band energies, 2 runs (13 atoms, 4×4×4 k-mesh): 9 s (bands at 17 k-points) and 13 s (bands at 51 k-points) on 4 vCPUs (AMD EPYC).", "Together these used 4.9 vCPU-minutes."]}}